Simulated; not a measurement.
{"property": "adsorption energy", "adsorbate": "AlMe3", "adsorbate_name": "trimethylaluminium", "adsorbate_formula": "C3H9Al", "surface": "bare amorphous HfO₂", "series": ["Adsorption of the methylaluminium chlorides on bare amorphous HfO₂, changing the number of Cl", "Adsorption of compounds of Al on bare amorphous HfO₂, changing the ligands", "Adsorption of the compounds MMe3 on bare amorphous HfO₂, changing the central atom M", "Adsorption of AlMe3 on bare HfO₂, changing its form and face", "Adsorption of AlMe3 on amorphous HfO₂, changing how the surface is ended"], "definition": "The energy of the slab with one adsorbate, less those of the relaxed clean slab and the free adsorbate, so that a negative one means binding. It has no zero-point, thermal or spin–orbit term.", "method": "Plane-wave PAW DFT, with a dipole correction and Gaussian smearing of 0.01 eV, extrapolated to none. r²SCAN+rVV10 relaxed the slabs at a cutoff of 570 eV with the Γ point. rev-vdW-DF2, RPBE-D3, HSE06-D3 and ωB97M-V are self-consistent single points on those structures, at 510 eV (570 for ωB97M-V). D3 is the dftd3 library's, with zero damping for RPBE and Becke–Johnson damping for HSE06. The free adsorbate is in a box, at Γ, relaxed from a conformer that the learned potential OrbMol chose. The DFT code's cutoffs are the middle of a smooth edge, and its single points have its search for lower electronic states. The slab's runs have no spin, and that with the adsorbate was tested for a magnetic state.", "slab": "The slab was cut from a glass that the learned potential PET-MAD-S 1.6 quenched from the melt, and that r²SCAN+rVV10 relaxed to zero stress. Its lower part is held, and carries three split water molecules. That potential placed the water, and annealed the slab, and r²SCAN+rVV10 then chose among several forms. Its cell has 59 O, 28 Hf and 6 H, and one adsorbate on one side, which is 0.84 per nm².", "search": "The learned potential PET-MAD with D3 and another learned potential proposed poses from 240 starts and 48 further moves. DFT took a few steps in 10 trials, and went on to relax 3. The search was for the whole molecule, and didn't look for its reactions, whose products may lie much lower. Starts were put in contact, so a barrier may lie between the gas and a structure here.", "known_errors": "Against 25 measured energies of small molecules on bare MgO, TiO₂ and ZnO, r²SCAN+rVV10 passed our check. It missed them by 0.12 eV on average (20% of their mean), always binding too strongly, and changes between like cases by 0.08 eV (23%). The other methods' errors in the energies were 9% in rev-vdW-DF2, 17% in RPBE-D3, 24% in HSE06-D3 and 19% in ωB97M-V. None of those adsorbates had Al, so this case counts as unchecked. In 76 adsorptions of molecules on silicon and, less often, its oxide and nitride, mostly weak ones, the mean differences from our values corrected to CCSD(T) were 8% (0.05 eV) for r²SCAN+rVV10, 10% for rev-vdW-DF2, 12% for ωB97M-V, 15% for RPBE-D3 and 17% for HSE06-D3. In 70 random cases, two searches that were at least as thorough as this one differed by over 0.05 eV in five (by up to 1.2 eV, or about 50%), and in a sixth only one of them found a minimum with the molecule whole. So a lower structure is missed in a few per cent or more. In 25 cases, 1.3 to 2 times the area moved the energy by 0.02 eV on average (1%), and 0.19 at most. In 27 cases on nine crystalline faces, a slab half as thick again moved it by 0.01 eV on average (1%) and 0.08 at most, but on rutile TiO₂(110) the thickness moved it by up to 0.3 eV (12%). ", "notes": ["This is one patch of 1.2 nm² of one glass, whose sites differ from each other and from other patches'.", "The energies count from a single molecule, but its vapour can be largely dimers or larger clusters, from which it would bind less strongly."], "adsorption_energy_eV": {"r²SCAN+rVV10": -2.53, "rev-vdW-DF2": -2.03, "RPBE-D3": -1.89, "HSE06-D3": -2.58, "ωB97M-V": -2.6}, "agreement": "The 5 functionals agree on the sign. They span 0.71 eV, or 28% of r²SCAN+rVV10's value.", "the_same_from_half_of_Al2Me6_eV": {"r²SCAN+rVV10": -1.98, "rev-vdW-DF2": -1.59, "RPBE-D3": -1.48, "HSE06-D3": -2.06, "ωB97M-V": -2.11}, "log10_of_the_desorption_rate_per_s": {"about": "Only an estimate, which takes the binding energy for the barrier. Its prefactor of 1e16 per second is assumed, and could be off by two or three powers of ten. Each 0.1 eV of error in the energy is about another, and r²SCAN+rVV10 mostly binds too strongly, so the true rate is probably higher, and may lie outside the range. A reaction may come first.", "150 °C": {"r²SCAN+rVV10": -14, "range_over_the_functionals": [-15, -7]}, "300 °C": {"r²SCAN+rVV10": -6, "range_over_the_functionals": [-7, -1]}}, "in_r²SCAN+rVV10": {"geometry": {"about": "A bond here is a distance within 0.4 Å of the sum of two covalent radii, or 0.3 Å with H.", "binding": "2 of its C are each bonded to 1 Hf of the surface; its Al is bonded to 1 O of the surface; 1 of its H is bonded to 1 Hf of the surface.", "bonds_to_the_surface": {"adsorbate C (which had bonds to 1 Al and 3 H) to surface Hf (which had bonds to 5 O)": {"ang": [2.43, 2.77], "bond_index_ICOBI": [0.43, 0.18]}, "adsorbate Al (which had bonds to 3 C) to surface O (which had bonds to 2 Hf)": {"ang": [1.8], "bond_index_ICOBI": [0.61]}, "adsorbate H (which had bonds to 1 C) to surface Hf (which had bonds to 5 O)": {"ang": [2.22], "bond_index_ICOBI": [0.07]}}, "height_of_its_lowest_C_over_the_outermost_O_ang": -0.9, "its_most_changed_bonds_free_and_adsorbed_ang": {"Al–C": [[1.953, 2.116], [1.953, 2.017], [1.953, 1.957]], "C–H": [[1.095, 1.108], [1.095, 1.087], [1.095, 1.1], [1.092, 1.087]]}, "angles_free_and_adsorbed_deg": {"at its bonded Al": [[120.0, 120.0, 120.0], [100.8, 109.6, 114.9]]}, "largest_move_in_the_slab_but_for_H_ang": {"O": 0.4}, "shortest_distance_to_its_periodic_images_ang": 6.7}, "parts_of_the_energy_eV": {"straining_the_slab": 1.3, "straining_the_adsorbate": 1.68, "joining_the_two_in_those_shapes": -5.51}, "rVV10's_term_within_the_whole_eV": -0.55, "bader_charges_e": {"net_on_the_adsorbate's_atoms": 0.19, "at_its_closest_bonds_before_and_after": {"adsorbate Al (which had bonds to 3 C)": [2.35, 2.44], "surface O (which had bonds to 2 Hf)": [-1.26, -1.5], "adsorbate H (which had bonds to 1 C)": [-0.01, -0.01], "adsorbate C (which had bonds to 1 Al and 3 H)": [-0.75, -0.75]}}, "dipole_of_the_free_adsorbate_debye": 0.0, "shift_of_the_vacuum_level_on_adsorption_eV": -0.12, "other_relaxed_structures": [{"binding": "Its Al is bonded to 1 O of the surface; 1 of its C is bonded to 1 Hf of the surface; 2 of its H are each bonded to 1 Hf of the surface.", "closest_bonds": ["adsorbate Al (which had bonds to 3 C) to surface O (which had bonds to 2 Hf), 1.83 Å", "adsorbate C (which had bonds to 1 Al and 3 H) to surface Hf (which had bonds to 5 O), 2.67 Å"], "energy_from_the_same_zero_eV": -2.47}], "structure": {"about": "In Å, from the slab's nearest atom, with z along the outward normal.", "cell_ang": [[11.045, 0.0, 0.0], [-0.301, 10.819, 0.0], [0.0, 0.0, 32.0]], "adsorbate": ["Al 0.64 -1.49 0.78", "C -0.77 -3.03 1.14", "H -0.07 -3.63 1.74", "H -1.59 -3.75 0.97", "H -1.28 -2.33 1.82", "C 1.22 -1.10 2.61", "H 2.02 -0.35 2.61", "H 1.63 -1.97 3.12", "H 0.42 -0.71 3.24", "C 2.09 -2.18 -0.44", "H 2.96 -2.24 0.22", "H 1.78 -3.14 -0.84", "H 2.23 -1.46 -1.24"], "nearest_atoms_of_the_slab": ["O 0.00 0.00 0.00", "Hf -1.26 -3.43 -1.21", "O 3.12 -4.88 -0.23", "O -2.40 -5.27 -0.82", "O 0.12 -4.98 -1.14", "Hf 4.19 -3.72 -1.38", "O 4.72 -1.53 -1.78", "O 3.12 0.71 0.06", "O 3.38 0.20 -3.06", "O -0.25 -2.15 -2.40", "O -2.31 -1.65 -0.82", "O 0.81 0.87 -2.15", "O 3.50 -3.37 -3.22", "Hf 4.41 0.56 -1.40", "Hf 1.77 -6.17 -0.86", "Hf 4.11 -1.53 -3.90", "Hf 1.41 1.58 -0.37", "O 1.91 -1.20 -4.49", "Hf -1.01 -0.14 -1.88", "O 2.45 -5.84 -3.00", "O 6.21 -3.47 -1.01", "Hf 1.57 0.87 -4.01", "O 0.89 -4.11 -4.32", "O -2.83 -3.40 -2.70"]}}, "orbital_levels_from_the_vacuum_eV": {"about": "A thin slab's edges differ from a thick crystal's, and may be those of either face. An empty level within 1.2 eV of the vacuum is left out.", "r²SCAN+rVV10": {"clean_slab_over_the_whole_zone": {"highest_filled": -7.07, "lowest_empty": -2.8}, "free_adsorbate": {"highest_filled": -6.51}, "with_the_adsorbate_on_the_mesh": {"highest_filled": -6.45, "lowest_empty": -2.56, "shares_of_those_on_the_adsorbate": [0.85, 0.02]}}, "HSE06": {"clean_slab_over_the_whole_zone": {"highest_filled": -7.76, "lowest_empty": -2.43}, "free_adsorbate": {"highest_filled": -7.15}, "with_the_adsorbate_on_the_mesh": {"highest_filled": -7.03, "lowest_empty": -2.16, "shares_of_those_on_the_adsorbate": [0.85, 0.04]}}}, "runs_below": "They are those on the slab with its adsorbate, and any that ran out of memory. The references' had like inputs, and are left out with their warnings. The first steps were stopped after six on purpose, which the DFT code can call a failure.", "run_times": ["relaxations with a learned potential, and not DFT (106 atoms): 41 s on one shared H100.", "search for poses with the learned potential PET-MAD-S 1.6.0 and D3 (106 atoms): 1,038 s on 16 vCPUs (Intel Xeon).", "r²SCAN+rVV10 first steps from several poses in the DFT code, 3 runs (106 atoms): 249 to 960 s each on 8 vCPUs (AMD EPYC, Intel Xeon).", "r²SCAN+rVV10 relaxation, 3 runs (106 atoms): 124 to 157 s each on 8 vCPUs (AMD EPYC).", "r²SCAN+rVV10 single point, 2 runs (106 atoms): 258 to 264 s each on 8 vCPUs (AMD EPYC).", "rev-vdW-DF2 and RPBE single points (106 atoms): 67 s on 8 vCPUs (AMD EPYC).", "HSE06 single point (106 atoms): 15 s on one H200.", "ωB97M-V single point (106 atoms): 35 s on one H200.", "run in the DFT code that needed more memory: 50 s on 8 vCPUs (AMD EPYC)."]}